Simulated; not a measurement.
{"formula": "YOF", "space_group": "R-3m", "property": "point defect", "of": {"defect": "O vacancy"}, "method": {"name": "DD-RSH-CAM supercell at one k-point, with the atoms relaxed from where r²SCAN left them after a search in PBEsol, and corrected for its size, with r²SCAN's changes of energy in a larger supercell of 132 atoms", "program": "VASP 6.6.1, with our DFT code for the band gap and the permittivities, and pydefect 0.10.1 for the correction", "known_error": "Seven anion vacancies' levels were 0.2 eV from measured ones on average; those tests had no larger supercell and no relaxation in the hybrid."}, "notes": ["Charges from +2 to −4 were calculated, in a supercell of 66 atoms whose images lie 10.0 Å apart. There, at one mean-value k-point, away from Γ, VASP relaxed 15 defect structures with PBEsol, and then, with r²SCAN, the best at each charge that the defect held. A relaxation stops, often at its first step in the second functional, once it is predicted to gain under 4 meV more in the first or 8 meV in the second, and that gain is counted. One that runs out of steps may have up to 50 meV left. The size correction (after Kumagai and Oba) uses a static permittivity of 11.7 to 12.5 by axis.", "The remaining notes are on the crystal's structure and ground state.", "The gap in r²SCAN is typically 20 to 30% too narrow, by our tests."], "caution": "Some of these results are doubtful; see the notes after them.", "structure": {"cell": {"a": 3.797, "c": 18.905}, "sites": [["Y", "6c", 0, 0, 0.2415], ["O", "6c", 0, 0, 0.1213], ["F", "6c", 0, 0, 0.3696]], "relaxed_in": "r²SCAN", "starting_structure": "a measured one from the Crystallography Open Database"}, "values": {"host_band_gap_eV": 8.53, "stable_charges": [2, 1, 0, -1, -2], "further_charges_may_be_stable": true, "transition_levels": [{"charges": "+2/+1", "above_valence_band_eV": 5.83, "below_conduction_band_eV": 2.71}, {"charges": "+1/0", "above_valence_band_eV": 6.06, "below_conduction_band_eV": 2.47}, {"charges": "0/-1", "above_valence_band_eV": 7.33, "below_conduction_band_eV": 1.2}, {"charges": "-1/-2", "above_valence_band_eV": 7.64, "below_conduction_band_eV": 0.9}], "capture_of_a_carrier": {"charge_before": 1, "captures": "hole", "zero_phonon_line_eV": 5.83, "relaxation_energy_eV": 1.95, "mean_phonon_energy_meV": 42, "huang_rhys_factor": 46.4, "classical_barrier_to_nonradiative_capture_eV": 1.93, "emission_peak_if_radiative_eV": 3.88, "emission_width_at_300_K_eV": 0.82}}, "ground_state": {"method": "r²SCAN", "program": "our DFT code", "energy_above_hull_meV_per_atom": 0, "magnetic_order": "none"}, "notes_on_the_results": {"notes": ["VASP then relaxed the perfect cell and seven of the defect's structures in DD-RSH-CAM, on the same lattice. The perfect cell's atoms moved by up to 0.02 Å, which gained 0.03 eV, and the defect's structures were given the same moves beforehand. The valence-band top is the perfect cell's highest level, moved by r²SCAN's step from its k-point to the true top, and the gap of 8.5 eV is DD-RSH-CAM's by our DFT code. DD-RSH-CAM's share of exact exchange falls from 100% at short range to 31% at long range, which is the inverse of the crystal's electronic permittivity, and is half way between at 0.3 Å.", "The study in r²SCAN has these doubts. A charge more negative than −2 would be unusual for this defect, and isn't counted. Its last electrons may be trapped on the host's atoms beside it. With the Fermi level at the valence-band top, F on O's site and a distant vacancy of F together cost 0.7 eV less, so there this vacancy may turn into such a pair. Whether a charge more negative than −2 is stable isn't known, since that turns on an energy that this method can't give. The hybrid started only from its structures, so a level beside a charge of −3 isn't settled here either.", "With r²SCAN, VASP also relaxed the states that are stable or nearly so in a larger supercell, of 132 atoms whose images lie 12.8 Å apart, and corrected them likewise. That changed their energies by −0.18 eV at +2, −0.03 eV at +1, 0.00 eV at 0, +0.04 eV at −1, +0.09 eV at −2, +0.10 eV at −3 and +0.20 eV at −4. DD-RSH-CAM wasn't run in that cell, and its energies at those charges are given the same changes. A still larger cell might move a level by up to as much again, either way.", "As the Fermi level rises through the gap, the defect's charge seems to go from +2 to +1, then 0, then −1, then −2, then −3, then −4. (+2/+1) lies 5.83 eV above the valence-band top and 2.71 eV below the conduction-band bottom. (+1/0) lies 6.06 eV above the valence-band top and 2.47 eV below the conduction-band bottom. (0/−1) lies 7.33 eV above the valence-band top and 1.20 eV below the conduction-band bottom. (−1/−2) lies 7.64 eV above the valence-band top and 0.90 eV below the conduction-band bottom. (−2/−3) isn't settled, and came out 7.77 eV above the valence-band top and 0.76 eV below the conduction-band bottom. (−3/−4) isn't settled, and came out 8.07 eV above the valence-band top and 0.47 eV below the conduction-band bottom.", "Counting from the valence-band top, the study from r²SCAN's energies, in HSE06's gap of 6.6 eV, has (+2/+1) at 4.39 eV; (+1/0) at 4.79 eV; (0/−1) at 5.96 eV; (−1/−2) at 6.23 eV; (−2/−3) at 6.40 eV. That puts (+2/+1) 2.26 eV, (+1/0) 1.86 eV, (0/−1) 0.68 eV, (−1/−2) 0.41 eV and (−2/−3) 0.25 eV below HSE06's conduction-band bottom. Not all of that study's levels are settled.", "At a charge of +2, its 4 nearest Y (at first 2.26 Å away) move about 0.25 Å outwards, and its 3 nearest F (at first 2.72 Å away) move about 0.5 Å inwards. At a charge of +1, with one unpaired electron and 76% of the atoms' spin on four Y, its 4 nearest Y (at first 2.26 Å away) move about 0.15 Å outwards, and its 3 nearest F (at first 2.72 Å away) move about 0.15 Å inwards. At a charge of 0, its 4 nearest Y (at first 2.26 Å away) move about 0.05 Å outwards, and its 3 nearest F (at first 2.72 Å away) move about 0.05 Å inwards. At a charge of −1, with one unpaired electron and 50% of the atoms' spin on three Y, its 4 nearest Y (at first 2.26 Å away) move by under 0.05 Å on average, and its 3 nearest F (at first 2.72 Å away) move by under 0.05 Å on average. At a charge of −2, its 4 nearest Y (at first 2.26 Å away) move about 0.05 Å inwards, and its 3 nearest F (at first 2.72 Å away) move by under 0.05 Å on average.", "The defect's own relaxation in DD-RSH-CAM gained 0.04 eV at +2, 0.03 eV at +1, 0.03 eV at 0, 0.01 eV at −1, 0.04 eV at −2, 0.06 eV at −3 and 0.07 eV at −4.", "At a charge of +1 the defect can capture a hole from the valence-band top, which frees 5.83 eV. The atoms then move, by 3.7 amu^½ Å in mass-weighted distance, and give 1.95 eV to phonons, so the emission peaks at 3.88 eV. Of that relaxation, 0.56 eV is the correction for the cell's size, mostly for the ions' polarisation beyond it. The motion and its forces are only those within the cell. By the forces that set off that motion, the phonons' mean energy is 42 meV, and so the Huang–Rhys factor is 46. That makes the band 0.67 eV wide at half its height in the cold, and 0.82 eV at 300 K. The two states' parabolas cross 1.9 eV up, which is the classical barrier to capture without light. Any error in DD-RSH-CAM's gap passes into these energies. Stiff modes rule the phonons' mean energy, so the Huang–Rhys factor is a lower bound. This hybrid's light wasn't checked against measurement.", "The charge +1 is stable by only 0.11 eV, which is within this method's error, so it may not be stable at all. In the study in r²SCAN, the last electron at a charge of −1 and −2 is bound hardly more deeply, if at all, than one that traps itself in the perfect crystal, which gains perhaps 0.66 eV with its self-interaction avoided. So it may belong or pass to the host, and those charges may not be stable. In our tests on nine oxides of Zn, Cd or main-group metals, DD-RSH-CAM's gap was always wider than the measured one, by 0.7 eV on average. So this gap may be too wide, and levels may lie nearer one edge or both than is given."]}, "run_times": {"this_property": ["Our DFT code, r²SCAN DFPT permittivity and Born charges with their ground state (6 atoms, 108 k-points, 108-point k-mesh for the density and further k-points of its own for the field's response): 13 s on 4 vCPUs (Intel Xeon Platinum 8375C).", "Our DFT code, RPA@r²SCAN dielectric matrix at one q-point with its ground state (6 atoms, 4 k-points, 706 empty bands, 150 eV screening cutoff): 6 s on 4 vCPUs (Intel Xeon).", "Our DFT code, DD-RSH-CAM single point (6 atoms, 64 k-points): 18 s on 16 vCPUs (AMD EPYC).", "Our DFT code, DD-RSH-CAM's screened stand-in single point with band energies (6 atoms, 64 k-points, bands at 4 k-points): 10 s on 16 vCPUs (AMD EPYC).", "Our DFT code, r²SCAN single point (6 atoms, 108 k-points): 3 s on 4 vCPUs (AMD EPYC).", "Our DFT code, HSE06 single point with band energies (6 atoms, 64 k-points, bands at 4 k-points): 24 s on 16 vCPUs (Intel Xeon).", "Our DFT code, r²SCAN single point with band energies (6 atoms, 256 k-points, bands at 4 k-points): 3 s on 4 vCPUs (AMD EPYC).", "Our DFT code, r²SCAN DFPT Γ-point phonons, permittivity and Born charges with their ground state (6 atoms, 108 k-points, 108-point k-mesh for the density and further k-points of its own for the field's response): 9 s on 4 vCPUs (AMD EPYC).", "pydefect, finite-size charge corrections, 33 runs: 2 to 3 s each on 4 vCPUs, summing to 76 s.", "Its runs, timed or not, include those on the perfect crystal, and the semilocal search for the defect's structures."]}}